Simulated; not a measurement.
{"formula": "NbRu2Ir", "space_group": "P4/mmm", "property": "Mössbauer parameters", "of": {"nucleus": "99Ru"}, "method": {"name": "r²SCAN", "program": "dft", "known_error": "In our tests its isomer shifts missed 11 measured ones by 0.06 mm/s on average, of a range of 1.9."}, "notes": ["The parameters are for atoms at rest. Velocities are for the γ ray of 89.4 keV. The coupling is eQVzz, for the excited level's tabulated quadrupole moment Q of +231 mb (Stone, IAEA, INDC(NDS)-0833, 2021).", "The isomer shift is against Ru metal, from the density at the nucleus by a straight line that is fitted to the measured shifts of 11 sites. Four of those are complex ions, which we calculated in salts of our own choice. We haven't compared this nucleus's calculated couplings with measured ones.", "Spin–orbit coupling is left out, which can move the gradients at and beside Ir. In our tests it moved some heavy elements' by next to nothing, and Bi's in Bi₂Se₃ by over half."], "values": {"sites": {"Ru": {"isomer_shift_mm_per_s": -0.03, "quadrupole_coupling_mm_per_s": -0.08, "Vzz_1e21_V_per_m2": -1.09, "asymmetry": 0.8, "Vzz_axis": "along c"}}}, "structure": {"cell": {"a": 3.881, "c": 3.878}, "sites": [["Nb", "1a", 0, 0, 0], ["Ru", "2e", 0, 0.5, 0.5], ["Ir", "1c", 0.5, 0.5, 0]], "relaxed_in": "r²SCAN", "starting_structure": "a calculated one from the Open Quantum Materials Database"}, "ground_state": {"method": "r²SCAN", "program": "dft", "energy_above_hull_meV_per_atom": 7, "magnetic_order": "none"}, "notes_on_the_results": {"notes": ["By Löwdin's projections, Ru's d orbitals hold 7.26 electrons, and dxy + dx²−y² − (dxz + dyz)/2 − dz² is −0.06, with z along the axis of Vzz. These counts move charge from anions to cations, so they compare only between sites with like neighbours, and to about 0.03 electron. A positive imbalance makes Vzz more positive, but uneven p orbitals, which aren't counted, often outweigh it."]}, "run_times": {"this_property": ["r²SCAN single point with electric field gradients (4 atoms, 17,100 k-points): 17 s on 16 vCPUs (AMD EPYC).", "r²SCAN single point with electric field gradients (4 atoms, 6,750 k-points): 26 s on 4 vCPUs (AMD EPYC).", "r²SCAN single point (4 atoms, 3,456 k-points): 20 s on 4 vCPUs (AMD EPYC).", "Together these used 7.6 vCPU-minutes."]}}